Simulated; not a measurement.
{"film": "amorphous InGaZnO₄ (cooled at 3 K/ps)", "defect": "one H in an oxygen vacancy", "method": "Plane-wave PAW DFT in VASP 6.6.1, with the potentials In_d, Ga_d_GW, Zn, O and H, at 450 eV, in a periodic amorphous cell of about 72 metal atoms, made self-consistent at the one k-point (¼, ¼, ¼). Each run begins with a rough one in PBEsol, which in a charged cell gives a BRMIX warning, as it starts from neutral atoms. Every run is a single point at a structure that r²SCAN relaxed in our DFT code, in a cell that a learned potential had quenched. A defect's structure is a minimum from a search about one site. It needn't be the lowest there, nor its charge the stable one. The cell has one defect for about 100 O, and a uniform background cancels any charge. Its O are matched to the perfect film's by the least movement, which also names any vacant site, and a distance from the defect is from the nearest of that site and its H. r²SCAN and LAK are meta-GGAs, and HSE06 is a screened hybrid. A shift is a core electron's binding energy, as XPS sees it, less its element's mean in the perfect cell. An initial-state shift has no hole, and is that of the depth of r²SCAN's 1s level, for the metals too. A shift with the hole comes from the cost in total energy of taking an electron from one atom's O 1s, In 3d, Ga 2p or Zn 2p shell and out of the cell, while the valence electrons relax, without spin, and the atoms and the other core electrons are held. That cost less the 1s level's depth is set against its mean over eight O, or two atoms of that metal, drawn at random from the perfect cell, and the difference is added to the initial-state shift. A defect's cell is aligned with the perfect one on the levels of the half of the atoms that lie furthest from the defect. The atoms described are any hydroxyl's O, the nearest metal to any H on metal and, where electrons are trapped, the nearby metal or pair of metals whose spheres gain most s electrons in r²SCAN. Beside an H, those must also match the metals that hold the electrons in our DFT code. If that leaves no O or no metal, the most changed one is added, which is that within 4 Å whose 1s level the defect moves most, up or down. In, Ga and Zn count as bonded to O within 2.65, 2.35 and 2.5 Å, and to H within 2.45, 2.2 and 2.25, and H to O within 1.3.", "film's_making": "The film is modelled by 8 cubic, periodic and stoichiometric cells of 168 atoms, with no surface and no hydrogen of their own. A learned potential cooled each from a melt, at 3 K/ps from 1,900 to 700 K, at no pressure. r²SCAN relaxed the cells to zero pressure, though a cube keeps a shear stress of about 1 GPa, and aged them: it put a vacancy (neutral, and +2) or a proton at each O, or a hydride beside each metal atom, relaxed, undid that and relaxed again, and kept any form that was over 0.04 eV lower with no O–O or metal–metal bond. A wider search can still find lower ones. A sputtered or ALD film isn't made so, and its structure may differ.", "known_errors": "An initial-state shift can have the wrong sign beside a defect: in our first 450 or so defects, r²SCAN's hole added 0.4 to 1.0 eV at a hydroxyl, and took 0.3 to 1.0 eV from a metal with trapped electrons, 0.2 ± 0.1 from a hydride's metal and 0.1 ± 0.2 from an O beside a vacancy. Beside a charged defect that was alone, with no free carriers, the shifts would be roughly 0.2 eV higher for each positive charge and lower for each negative one, which can be 100% of them, and that isn't added. The few drawn atoms leave the zero of the shifts with a hole unsure by about 0.04 eV, or 8% of a shift of 0.5 eV. In five defects' cells, a cutoff of 600 eV or four k-points moved r²SCAN's shifts by at most 0.01 eV, or 2% of their mean size. Between gases, such shifts were within about 5% of those of PySCF with all electrons, though each metal had only two or three gases. No larger cell was tried, and no second code has repeated a film.", "lab_check": "Against hydroxyls' measured O 1s shifts in eight crystalline hydroxides and oxyhydroxides, r²SCAN's were 14% (0.16 eV) off on average, mostly too small, which passes our bar of 25%. LAK's and HSE06's were 12% off. In amorphous InGaZnO₄, ZnGa₂O₄ and ZnAl₂O₄, seven separations of O 1s from a metal's line, less the same in that metal's own oxide, were 92% (0.23 eV) off in r²SCAN, which misses that bar, though the sources themselves scatter by 0.1 to 0.3 eV. The shifts of metal–metal bonds in GaSe and InSe had the right sign and were 33% too small, but are too few for a test. No shift at a vacancy or a hydride was checked.", "series": "XPS shifts: single H atoms in oxygen vacancies in amorphous InGaZnO₄ (cooled at 3 K/ps)", "cell": {"name": "cell 1, site 120", "atoms_with_no_defect": "In24 Ga24 Zn24 O96", "side_Å": 12.86, "film's_density_g/cm³": 5.88}, "charge": "+1", "hydrogen_is": "H on metal", "metals_about_the_vacant_site_in_the_perfect_film": "InGaZn2", "atoms_within_4_Å_of_the_defect_or_described_below,_by_their_numbers_in_this_cell,_xyz_in_Å": "the vacant site: 0.02 -0.14 -0.24; H 167: 0.00 0.00 0.00; Zn 59: -1.07 -0.30 1.20; In 11: 1.87 0.45 0.73; Zn 70: 0.34 1.38 -1.93; O 86: 1.51 -1.18 1.91; O 134: 1.61 2.14 -0.59; O 156: 1.30 -0.08 -2.81; O 135: -0.48 2.54 1.31; O 165: -2.70 0.94 0.57; O 108: -2.02 -1.30 -1.99; O 107: -0.19 -3.06 0.03; Zn 66: -2.69 0.37 -1.29; O 80: -1.52 1.92 -1.69; Ga 40: -1.00 -2.72 -1.62; O 150: -0.57 0.44 3.14; Ga 28: -1.81 2.77 -0.02; O 88: -1.91 -1.72 2.17; O 117: 3.60 0.10 -0.39; O 119: 0.65 -3.03 -2.38; Ga 27: 1.61 -1.82 -3.30; Ga 30: 0.98 3.70 0.31; Zn 61: 1.04 -0.57 3.66; O 118: 2.80 1.60 2.18; Ga 39: -0.65 2.30 3.12", "atoms": [{"line": "O 1s of atom 119", "is": "the most changed O within 4 Å", "neighbours_(and_how_many_O_each_metal_has)": "Ga at 1.80 Å (4 O), Ga at 1.85 Å (4 O), In at 2.16 Å (6 O)", "from_the_defect_Å": 3.65, "in_the_perfect_film": "Ga at 1.83 Å (4 O), Ga at 1.85 Å (4 O), In at 2.16 Å (6 O)", "moved_from_there_Å": 0.28, "initial-state_shift_in_r²SCAN_eV": -0.24, "of_which_the_change_from_the_perfect_film_eV": -0.46, "shift_with_the_hole_eV": {"r²SCAN": 0.0, "LAK": 0.02, "HSE06": 0.03}}, {"line": "Zn 2p of atom 59", "is": "the nearest metal to an H on metal", "neighbours": "O at 1.92, 2.13 and 2.14 Å; H at 1.64 Å; nearest metal In at 2.95 Å", "from_the_defect_Å": 1.64, "in_the_perfect_film": "O at 1.97, 1.97, 2.04 and 2.07 Å; nearest metal In at 2.89 Å", "moved_from_there_Å": 0.28, "initial-state_shift_in_r²SCAN_eV": 0.71, "of_which_the_change_from_the_perfect_film_eV": 0.41, "shift_with_the_hole_eV": {"r²SCAN": 0.31, "LAK": 0.31, "HSE06": 0.28}}], "other_atoms_within_4_Å": {"columns": "the atom (and its neighbours), its distance from the defect in Å, its initial-state shift in r²SCAN, and the change in that from the perfect film, in eV", "rows": ["In 11 (4 O and 1 H, was 5 O) 2.06 0.07 0.30", "Zn 70 (4 O, was 5 O) 2.30 0.24 0.30", "O 86 (In2Zn) 2.70 -0.21 0.26", "O 134 (InGaZn2) 2.75 0.40 0.09", "O 156 (InGaZn) 2.87 -0.14 0.13", "O 135 (Ga3) 2.90 -0.19 0.00", "O 165 (InGaZn2) 2.91 0.36 0.00", "O 108 (InGaZn) 2.93 0.29 -0.03", "O 107 (In2Ga, was In3Ga) 2.94 -0.08 -0.29", "Zn 66 (4 O) 2.95 0.21 0.00", "O 80 (InGaZn2) 2.95 0.18 0.06", "Ga 40 (4 O) 3.10 -0.05 -0.21", "O 150 (InGaZn2) 3.22 0.34 -0.12", "Ga 28 (5 O) 3.31 0.02 -0.05", "O 88 (In2Zn) 3.36 -0.53 -0.11", "O 117 (InZn2) 3.59 -0.18 0.08", "Ga 27 (4 O) 3.84 -0.43 -0.10", "Ga 30 (5 O) 3.84 -0.16 -0.08", "Zn 61 (4 O) 3.85 -0.04 0.08", "O 118 (InGaZn) 3.89 -0.32 0.04", "Ga 39 (4 O) 3.93 -0.19 -0.03"]}, "initial-state_shifts_in_r²SCAN_of_the_cell's_95_O": {"mean_change_from_the_perfect_film_of_the_13_within_4_Å_eV": -0.03, "greatest_eV": {"here": 0.69, "at_the_same_sites_in_the_perfect_film": 0.87}, "number_over_+0.8_eV": {"here": 0, "at_the_same_sites_in_the_perfect_film": 1}}, "rough_addition_to_the_shifts_beside_the_defect_if_it_were_alone,_with_no_background_or_free_carriers,_as_a_point_charge_in_the_film's_calculated_static_permittivity_eV": 0.2, "mean_seconds_for_one_hole_on_16_vCPUs,_with_the_last_two_starting_from_r²SCAN's_orbitals": {"the start in PBEsol": 299, "r²SCAN": 468, "LAK": 514, "HSE06": 2976}, "run_times": ["r²SCAN ground state, with core levels and field gradients, in VASP, 2 runs (168 atoms): 471 to 520 s each on 16 vCPUs (AMD EPYC, Intel Xeon).", "single points with a core hole in r²SCAN, then LAK, then HSE06, in VASP, 2 runs (168 atoms): 3,786 to 4,731 s each on 16 vCPUs (AMD EPYC).", "LAK ground state, with core levels and field gradients, in VASP (168 atoms): 1,499 s on 16 vCPUs (Intel Xeon).", "HSE06 ground state, with core levels and field gradients, in VASP (168 atoms): 2,648 s on 16 vCPUs (AMD EPYC)."]}